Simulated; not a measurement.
{"formula": "HfMn6Si6", "space_group": "P6/mmm", "property": "plasma frequency and Fermi velocity", "method": {"name": "r²SCAN", "program": "The DFT code and BoltzTraP2 26.3.1", "known_error": "In our tests on 28 metals, its plasma frequencies missed the measured ones by 13% in the median and were mostly too high, most of all in the magnets Fe and FeSn, at 1.7 and 2.6 times the measured."}, "notes": ["BoltzTraP2 interpolated the bands from 350 irreducible k-points. The sums over the Fermi surface are at 300 K, without spin–orbit coupling. The plasma frequency is Drude's, unscreened. All electrons are taken to have one mean free path λ, which isn't calculated. Correlations that make electrons heavier are left out.", "These are the figures of the magnetic order that is given, and can change much with that order.", "The remaining notes are on the crystal's structure and ground state.", "r²SCAN can give a metal moments that are too large, or that the real one lacks, and can choose the wrong order."], "values": {"plasma_frequency_eV": 1.74, "rms_fermi_velocity_1e5_m_per_s": 2.68, "resistivity_times_mean_free_path_1e-16_ohm_m2": 46.2, "lowest_plasma_frequency_eV": 1.61, "highest_plasma_frequency_eV": 1.96, "resistivity_times_mean_free_path_along_best_axis_1e-16_ohm_m2": 40.3, "resistivity_times_mean_free_path_along_worst_axis_1e-16_ohm_m2": 49.8}, "structure": {"cell": {"a": 4.96, "c": 7.856}, "sites": [["Hf", "1a", 0, 0, 0], ["Mn", "6i", 0.5, 0, 0.2492], ["Si", "2c", "1/3", "2/3", 0], ["Si", "2d", "1/3", "2/3", 0.5], ["Si", "2e", 0, 0, 0.3453]], "relaxed_in": "r²SCAN", "starting_structure": "a calculated one, made by putting other elements into a structure from the Materials Project or the Crystallography Open Database and relaxing it with the learned potential PET-OMat"}, "ground_state": {"method": "r²SCAN", "program": "dft", "energy_above_hull_meV_per_atom": 3, "magnetic_order": "antiferromagnetic"}, "notes_on_the_results": {"notes": ["The plasma frequency is 1.61 eV in the ab plane and 1.96 along c, with a root mean square of 1.74. On their own k-mesh, these sums have 0.21 states per eV and atom at the Fermi level.", "The resistivity times λ is 49.8 × 10⁻¹⁶ Ω m² in the ab plane and 40.3 along c, with a harmonic mean of 46.2."]}, "run_times": {"this_property": ["r²SCAN single point with band energies, 7 runs (26 atoms, 400 k-points, spin-polarised): from 36 s (bands at 28 k-points) to 2.7 min (bands at 320 k-points) on 16 vCPUs (AMD EPYC), summing to 12 min.", "BoltzTraP2, band interpolation and Boltzmann transport, 4 runs (26 atoms): from 4 s (16 bands, 28 irreducible k-points) to 5 s (18 bands, 350 irreducible k-points) on 4 vCPUs (AMD EPYC), summing to 17 s.", "Together these used 3.1 vCPU-hours."]}}